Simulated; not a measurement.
{"formula": "TaV2", "space_group": "Fd-3m", "property": "the elastic constants, and the bulk, shear and Young's moduli", "method": {"name": "small strains, starting from the crystal as relaxed in SCAN", "program": "VASP 6.6.1", "run_in": "SCAN", "as_run": ["VASP strained the relaxed crystal, in SCAN."], "in_general": "The cell is strained slightly along each independent direction, its atoms are relaxed, and the elastic constants are read from the stresses, in the ground state's own method and magnetic order. The moduli are Hill's means for a dense polycrystal at 0 K. They say how a perfect crystal gives at first, and nothing of when it yields or breaks. Our DFT code, VASP or ABINIT gives the forces and stresses, and our own scripts fit the constants to them. Outside our DFT code they also relax the atoms, and they correct VASP's stress for its cutoff."}, "notes": ["VASP strained the relaxed crystal, in SCAN."], "values": {"bulk_modulus_in_GPa": 212, "shear_modulus_in_GPa": 28, "Young's_modulus_in_GPa": 81}, "structure": {"origin_choice": 2, "cell": {"a": 7.064}, "sites": [["Ta", "8a", 0.125, 0.125, 0.125], ["V", "16d", 0.5, 0.5, 0.5]], "relaxed_in": "SCAN", "starting_structure": "a measured one from the Crystallography Open Database"}, "notes_on_the_results": {"notes": ["Elastic constants in GPa (atoms relaxed under strains of about 2%): C₁₁ = 256, C₁₂ = 191, C₄₄ = 25.7.", "A polycrystal, by Hill's mean: bulk modulus 212 GPa, shear modulus 28.3 GPa, Young's modulus 81.2 GPa, Poisson's ratio 0.44."]}, "run_times": {"this_calculation": ["The learned potential PET-OMat, finite-difference Hessian to precondition DFT's relaxation, 2 runs (6 atoms): 7 s each on 4 vCPUs (AMD EPYC).", "VASP, SCAN relaxation in a fixed cell for the elastic constants (6 atoms, 14×14×14 k-mesh, 3 steps): 7.6 min on 32 vCPUs (AMD EPYC).", "VASP, SCAN relaxation in a fixed cell for the elastic constants (6 atoms, 14×14×14 k-mesh, 2 steps): 14 min on 16 vCPUs (AMD EPYC).", "Together these used 7.7 vCPU-hours."]}}